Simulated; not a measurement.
{"formula": "ThOSe", "space_group": "P4/nmm", "property": "the gap and the moments in HISS, a hybrid with two range separations", "method": {"name": "a middle-range hybrid, starting from the crystal as relaxed in r²SCAN", "program": "dft", "run_in": "HISS", "in_general": "HISS has exact exchange only at middle range (Lucero et al., 2012). Spin–orbit coupling and zero-point motion are left out. Allowing for those, in our tests it usually beat HSE06 in main-group semiconductors above 1.5 eV (tetrahedral ones mostly within 0.3), copper and silver halides, and wide-gap ionic crystals, though there it stays too narrow. Narrower gaps were too wide, and transition-metal oxides' by up to 3 eV. The DFT code gives the levels and the moments, and our own scripts find the band edges among them.", "caveats": ["The authors of HISS fitted its three parameters partly to the band gaps of a small set of solids, and this crystal may have been among them."]}, "notes": ["The DFT code calculated the crystal as relaxed in r²SCAN, with no atom moved, in HISS, which has exact exchange only at middle range, on PBE: at most 36%, where two electrons are 0.8 Å apart, and none where they meet or are far apart."], "values": {"band_gap_by_HISS_in_eV": 2.01, "excess_of_the_least_direct_gap_over_the_band_gap_by_HISS_in_eV": 0}, "structure": {"origin_choice": 2, "cell": {"a": 4.038, "c": 7.071}, "sites": [["Th", "2c", 0.25, 0.25, 0.1876], ["O", "2a", 0.75, 0.25, 0], ["Se", "2c", 0.25, 0.25, 0.6384]], "relaxed_in": "r²SCAN", "starting_structure": "a measured one from the Crystallography Open Database"}, "notes_on_the_results": {"notes": ["Band gap (HISS): 2.01 eV, direct, at Γ. r²SCAN's own gap is 1.23 eV, and direct."]}, "run_times": {"this_calculation": ["HISS single point (6 atoms, 128 k-points): 16 s on 16 vCPUs (AMD EPYC)."]}}